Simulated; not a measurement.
{"formula": "Ge(TeO3)2", "space_group": "P2_1/c", "property": "electronic permittivity and Born charges", "method": {"name": "HSE06 perturbation theory, with the ions held, on the structure from r²SCAN", "program": "dft", "known_error": "In our tests of HSE06 on 19 crystals without moments, the electronic permittivity was typically 2% from the measured one, and at worst 35% too low."}, "notes": ["Those differ slightly, which adds to the error of any difference between the runs, and can by itself fail a check.", "The indices and the reflectance, at normal incidence, hold well below the gap and above the vibrations, and the polarisability is by Clausius and Mossotti's relation. A single permittivity is a mean over directions, and the single index and the reflectance follow from the mean electronic permittivity. The principal indices are listed lowest first, and the birefringence is their spread.", "Tensors have x along a and y in the plane of a and b, and a Born tensor is that of the atom at its site's listed position, with a row for each direction of the field. An element's sites are numbered in the structure's order.", "The structure's stability wasn't tested in HSE06.", "The values leave out spin–orbit coupling.", "The remaining notes are on the crystal's structure and ground state.", "The gap in r²SCAN is typically 20 to 30% too narrow, by our tests."], "caution": "Some of these results are doubtful; see the notes after them.", "values": {"electronic_permittivity": 3.51, "refractive_index": 1.87, "principal_refractive_indices": [1.83, 1.863, 1.925], "birefringence": 0.095, "reflectance_below_the_gap": 0.092, "electronic_polarisability_Å3_per_formula_unit": 15.0, "electronic_permittivity_tensor": [[3.7, 0, 0], [0, 3.35, 0], [0, 0, 3.47]], "born_charges_e": [{"site": "Ge", "mean": 4.38, "tensor": [[5.07, -0.57, 0.73], [-0.1, 3.91, 1.32], [-0.32, -0.59, 4.16]]}, {"site": "Te", "mean": 3.54, "tensor": [[3.78, 0.19, -0.19], [0, 3.36, -1.12], [0.04, -1.28, 3.49]]}, {"site": "O1", "mean": -1.9, "tensor": [[-1.4, -0.31, -0.06], [-0.29, -2.5, -0.74], [-0.03, -1.16, -1.78]]}, {"site": "O2", "mean": -1.83, "tensor": [[-2.46, -0.13, -1.13], [-0.4, -1.42, -0.16], [-0.67, -0.2, -1.61]]}, {"site": "O3", "mean": -2.0, "tensor": [[-2.44, -0.14, 1.02], [-0.42, -1.39, 0.45], [0.82, 0.13, -2.17]]}]}, "structure": {"cell": {"a": 5.249, "b": 7.129, "c": 8.955, "beta": 124.51}, "sites": [["Ge", "2a", 0, 0, 0], ["Te", "4e", 0.3, 0.1565, 0.7804], ["O", "4e", 0.1867, 0.0877, 0.2383], ["O", "4e", 0.2742, 0.7076, 0.588], ["O", "4e", 0.2882, 0.1477, 0.9887]], "relaxed_in": "r²SCAN", "starting_structure": "a measured one from the Crystallography Open Database"}, "ground_state": {"method": "r²SCAN", "program": "dft", "energy_above_hull_meV_per_atom": 0, "magnetic_order": "none"}, "notes_on_the_results": {"notes": ["The field's k-mesh was a little too coarse. So HSE06's response is corrected by two thirds of the change that r²SCAN shows from that mesh to a converged one, since HSE06's electronic permittivity changed by about that share in our tests. Uncorrected, the mean electronic permittivity is 3.47."]}, "run_times": {"this_property": ["HSE06 single point (18 atoms, 8 k-points): 11 s on 16 vCPUs (AMD EPYC).", "HSE06 DFPT permittivity and Born charges with their ground state (18 atoms, 8 k-points): 6.2 min on 16 vCPUs (AMD EPYC).", "r²SCAN DFPT permittivity and Born charges with their ground state (18 atoms, 8 k-points): 87 s on 4 vCPUs (AMD EPYC).", "r²SCAN DFPT permittivity and Born charges with their ground state (18 atoms, 36 k-points, 36-point k-mesh for the density and further k-points of its own for the field's response): 12 s on 16 vCPUs (AMD EPYC).", "Together these used 1.8 vCPU-hours."]}}